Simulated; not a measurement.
{"formula": "CuGa5O8", "space_group": "F-43m", "property": "electronic permittivity and Born charges", "method": {"name": "HSE06 perturbation theory, with the ions held, on the structure from r²SCAN", "program": "dft", "known_error": "In our tests of HSE06 on 19 crystals without moments, the electronic permittivity was typically 2% from the measured one, and at worst 35% too low."}, "notes": ["HSE06, or a U, can also open a gap in a crystal that is really a metal, and an insulator's response then doesn't apply to it.", "The indices and the reflectance, at normal incidence, hold well below the gap and above the vibrations, and the polarisability is by Clausius and Mossotti's relation.", "Tensors have x along a and y in the plane of a and b, and a Born tensor is that of the atom at its site's listed position, with a row for each direction of the field. An element's sites are numbered in the structure's order.", "The structure's stability wasn't tested in HSE06.", "The remaining notes are on the crystal's structure and ground state.", "r²SCAN binds monovalent Cu in oxides too weakly against divalent Cu and the metal, by about 0.1 eV for each Cu atom in our test against measurement. So it makes Cu₂O unstable against CuO and Cu, though the real one is stable.", "r²SCAN puts Cu's and Ag's filled d levels too high, so such a compound's gap is typically 0.8 to 1.5 eV too narrow, and can close."], "caution": "Some of these results are doubtful; see the notes after them.", "structure": {"cell": {"a": 8.326}, "sites": [["Cu", "4a", 0, 0, 0], ["Ga", "4c", 0.25, 0.25, 0.25], ["Ga", "16e", 0.6284, 0.6284, 0.6284], ["O", "16e", 0.3833, 0.3833, 0.3833], ["O", "16e", 0.862, 0.862, 0.862]], "relaxed_in": "r²SCAN", "starting_structure": "a calculated one from the Alexandria database"}, "values": {"electronic_permittivity": 4.06, "refractive_index": 2.02, "principal_refractive_indices": [2.015, 2.015, 2.015], "birefringence": 0.0, "reflectance_below_the_gap": 0.113, "electronic_polarisability_Å3_per_formula_unit": 17.4, "electronic_permittivity_tensor": [[4.06, 0, 0], [0, 4.06, 0], [0, 0, 4.06]], "born_charges_e": [{"site": "Cu", "mean": 0.94}, {"site": "Ga1", "mean": 3.33}, {"site": "Ga2", "mean": 3.14, "tensor": [[3.14, 0.25, 0.25], [0.25, 3.14, 0.25], [0.25, 0.25, 3.14]]}, {"site": "O1", "mean": -2.23, "tensor": [[-2.23, -0.19, -0.19], [-0.19, -2.23, -0.19], [-0.19, -0.19, -2.23]]}, {"site": "O2", "mean": -1.98, "tensor": [[-1.98, -0.08, -0.08], [-0.08, -1.98, -0.08], [-0.08, -0.08, -1.98]]}]}, "ground_state": {"method": "r²SCAN", "program": "dft", "energy_above_hull_meV_per_atom": 82, "magnetic_order": "none"}, "notes_on_the_results": {"notes": ["The crystal has no gap in r²SCAN, and a separate run found one of 0.34 eV in HSE06.", "Where the gap without exact exchange is narrow or closed, as it is here, HSE06's electronic permittivity can be far off."]}, "run_times": {"this_property": ["HSE06 single point (14 atoms, 4×4×4 k-mesh): 25 s on 16 vCPUs (AMD EPYC).", "HSE06 DFPT permittivity and Born charges with their ground state (14 atoms, 4×4×4 k-mesh, 6×6×6 k-mesh for the field's response in a reduced basis, 3×3×3 k-mesh for the exact exchange in that response): 8.5 min on 16 vCPUs (AMD EPYC).", "Together these used 2.4 vCPU-hours."]}}